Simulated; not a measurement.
{"material": "GaN, as a (0001) film at -1% biaxial strain", "series": ["Wurtzites, in a cell of 48 formula units, as a film at -1% strain: the host changes", "GaN, in a cell of 48 formula units, as a film: the strain changes"], "method": "Plane-wave PAW DFT in our DFT code, with static nuclei, in a neutral periodic cell of 48 formula units, Ga48N48. Structures were searched with the learned potential PET-MAD, which also proposed the steps, and relaxed on r²SCAN+rVV10's forces at the k-point (¼, ¼, ¼). Values in r²SCAN, PBEsol and LDA are each relaxed again in that functional, on its own lattice, and HSE06's are single points on the r²SCAN+rVV10 structures. Energies, gaps and charges are taken on four k-points that include Γ, after a search for lower electronic states, which also tries spin in the main method, and in the others if the gap is narrow. A gap is between the last filled and the first empty level there, a defect's included. The smooth cutoff is centred at 570 eV, or 510 eV in HSE06. The film is a bulk cell with no surfaces, whose plane is held at this strain from the same composition's stress-free wurtzite phase (positive is tensile). Its height is free. The RPA (with screening to 400 eV) and G₀W₀ are single points on r²SCAN's orbitals, with the r²SCAN+rVV10 structures folded back to their small cells (8×8×5 k-points for 4 atoms). Coordinations are Hoppe's effective ones, with their weighted bond lengths. The layered structure is the wurtzite's own cell, relaxed with each column's mean buckling held at zero, so it needn't be a minimum. Two cells' levels are lined up by the mean electrostatic potential at their N atoms. There is no vibrational, surface or interface energy.", "known_errors": ["The checks against measurements give mean differences, for r²SCAN+rVV10 unless another method is named. Our marks were set beforehand. A value's is in brackets, and changes between compositions or stresses have to be within 50% of their size, with 80% going the right way.", "The lattice constant a, against AlScN and GaScN films: 0.8% off on 13 values (mark 1%); the changes are 31% off; 9 of 9 go the right way. This met our marks.", "The ratio c/a, against AlScN, AlBN, GaScN and ZnMgO films: 0.9% off on 20 values (mark 1.5%); the changes are 33% off; 12 of 12 go the right way. This met our marks.", "The HSE06 gap, against AlScN, AlBN, AlYN and ZnMgO films: 12% off on 13 values (mark 10%); the changes are 39% off; 7 of 8 go the right way. This missed our marks.", "The dopant's share past which rock salt is lower than wurtzite, against where it first appears in films: 33% off on 4 values (mark 25%). This missed our marks. It's 49% against 35 to 40% in AlScN, 37% against 58% in ZnMgO, and 19% against 30% in AlCrN.", "Other dopants weren't checked, nor the effects of vacancies or strain.", "VASP's r²SCAN+rVV10 differs by 1% on 7 energies (of 339 meV per formula unit on average).", "In undoped crystals, on 33 energies (of 350 meV per formula unit on average), the differences from the RPA are 3% for r²SCAN+rVV10, 5% for r²SCAN, 9% for PBEsol, 6% for LDA and 4% for HSE06.", "A doped cell's stress-free phases are searched twice, the second time harder. So a lower form may remain.", "Another quasi-random arrangement of the dopants changed 36 energies between phases by 5% on average, and 27 meV per formula unit at most."], "energy_over_the_wurtzite_phase_meV_per_formula_unit": {"layered hexagonal (held flat)": {"r²SCAN+rVV10": 642.7, "r²SCAN": 628.0, "PBEsol": 612.7, "LDA": 645.7, "HSE06": 636.0, "RPA@r²SCAN": 656.4, "methods_agree_on_the_sign": "yes"}}, "lowest_of_these": {"r²SCAN+rVV10": "wurtzite", "r²SCAN": "wurtzite", "PBEsol": "wurtzite", "LDA": "wurtzite", "HSE06": "wurtzite", "RPA@r²SCAN": "wurtzite"}, "changes": {"from": "GaN, as a (0001) film at 0% biaxial strain", "the layered hexagonal (held flat) phase's energy over the wurtzite phase's, in meV per formula unit": {"r²SCAN+rVV10": 56.4, "r²SCAN": 50.7, "PBEsol": 53.7, "LDA": 58.3, "HSE06": 51.9, "RPA@r²SCAN": 58.7, "methods_agree_on_the_sign": "yes"}, "the wurtzite phase's gap, in eV": {"r²SCAN+rVV10": 0.04, "r²SCAN": 0.05, "PBEsol": 0.04, "LDA": 0.03, "HSE06": 0.06, "G₀W₀@r²SCAN": 0.07, "methods_agree_on_the_sign": "too close to tell"}, "the wurtzite phase's last filled and first empty levels, in eV": {"HSE06": [0.03, 0.08]}}, "phases": {"wurtzite": {"search": "PET-MAD relaxed 1 start, of which 1 kept this phase, and r²SCAN+rVV10 refined 1.", "r²SCAN+rVV10": {"a_A": 3.145, "c_A": 5.199, "c_over_a": 1.653, "mean_u": 0.3742, "least_and_most_buckling_of_a_column_A": [0.65, 0.65], "volume_per_cation_site_A3": 22.27, "by_element": {"Ga": {"coordination": 4.0, "bond_A": 1.934, "bader_charge_e": 1.67}, "N": {"coordination": 4.0, "bond_A": 1.934, "bader_charge_e": -1.67}}, "mean_stress_in_the_plane_GPa": -4.8}, "r²SCAN": {"a_A": 3.152, "c_A": 5.21}, "PBEsol": {"a_A": 3.151, "c_A": 5.211}, "LDA": {"a_A": 3.121, "c_A": 5.166}, "gap_eV": {"r²SCAN+rVV10": 2.41, "r²SCAN": 2.41, "PBEsol": 1.93, "LDA": 2.16, "HSE06": 3.32, "G₀W₀@r²SCAN": 3.67}}, "layered hexagonal (held flat)": {"r²SCAN+rVV10": {"a_A": 3.145, "c_A": 5.167, "c_over_a": 1.643, "mean_u": 0.5, "least_and_most_buckling_of_a_column_A": [0.0, 0.0], "volume_per_cation_site_A3": 22.13, "by_element": {"Ga": {"coordination": 3.0, "bond_A": 1.816, "bader_charge_e": 1.71}, "N": {"coordination": 3.0, "bond_A": 1.816, "bader_charge_e": -1.71}}, "mean_stress_in_the_plane_GPa": -25.9}, "r²SCAN": {"a_A": 3.152, "c_A": 5.251}, "PBEsol": {"a_A": 3.151, "c_A": 5.178}, "LDA": {"a_A": 3.121, "c_A": 5.116}, "gap_eV": {"r²SCAN+rVV10": 2.68, "r²SCAN": 2.64, "PBEsol": 2.17, "LDA": 2.46, "HSE06": 3.55}, "last_filled_and_first_empty_levels'_shifts_from_the_wurtzite_phase_eV": {"HSE06": [0.0, 0.23]}}}, "r²SCAN+rVV10_structure_of_the_wurtzite_phase": {"cell_A": [[9.435, 0.0, 0.0], [0.0, 10.895, 0.0], [0.0, 0.0, 10.398]], "fractional_positions": {"Ga": "0.0000 0.0000 0.0000; 0.1667 0.2500 0.0000; 0.0000 0.1667 0.2500; 0.1666 0.4167 0.2500; 0.0000 0.0000 0.5000; 0.1667 0.2500 0.5000; 0.0000 0.1667 0.7500; 0.1666 0.4167 0.7500; 0.0000 0.5000 0.0000; 0.1667 0.7500 0.0000; 0.0000 0.6667 0.2500; 0.1666 0.9167 0.2500; 0.0000 0.5000 0.5000; 0.1667 0.7500 0.5000; 0.0000 0.6667 0.7500; 0.1666 0.9167 0.7500; 0.3333 0.0000 0.0000; 0.5000 0.2500 0.0000; 0.3333 0.1667 0.2500; 0.5000 0.4167 0.2500; 0.3334 0.0000 0.5000; 0.5000 0.2500 0.5000; 0.3333 0.1667 0.7500; 0.5000 0.4167 0.7500; 0.3334 0.5000 0.0000; 0.5000 0.7500 0.0000; 0.3333 0.6667 0.2500; 0.5000 0.9167 0.2500; 0.3334 0.5000 0.5000; 0.5000 0.7500 0.5000; 0.3333 0.6667 0.7500; 0.5000 0.9167 0.7500; 0.6667 0.0000 0.0000; 0.8334 0.2500 0.0000; 0.6667 0.1667 0.2500; 0.8333 0.4167 0.2500; 0.6667 0.0000 0.5000; 0.8334 0.2500 0.5000; 0.6666 0.1667 0.7500; 0.8333 0.4167 0.7500; 0.6667 0.5000 0.0000; 0.8334 0.7500 0.0000; 0.6667 0.6667 0.2500; 0.8333 0.9167 0.2500; 0.6667 0.5000 0.5000; 0.8334 0.7500 0.5000; 0.6667 0.6667 0.7500; 0.8333 0.9167 0.7500", "N": "0.0000 0.0000 0.1871; 0.1667 0.2500 0.1871; 0.0000 0.1667 0.4371; 0.1666 0.4167 0.4371; 0.0000 0.0000 0.6871; 0.1667 0.2500 0.6871; 0.0000 0.1667 0.9371; 0.1666 0.4167 0.9371; 0.0000 0.5000 0.1871; 0.1667 0.7500 0.1871; 0.0000 0.6667 0.4371; 0.1666 0.9167 0.4371; 0.0000 0.5000 0.6871; 0.1667 0.7500 0.6871; 0.0000 0.6666 0.9371; 0.1666 0.9166 0.9371; 0.3333 0.0000 0.1871; 0.5000 0.2500 0.1871; 0.3333 0.1667 0.4371; 0.5000 0.4166 0.4371; 0.3334 0.0000 0.6871; 0.5000 0.2500 0.6871; 0.3333 0.1666 0.9371; 0.5000 0.4166 0.9371; 0.3333 0.5000 0.1871; 0.5000 0.7500 0.1871; 0.3333 0.6667 0.4371; 0.5000 0.9166 0.4371; 0.3333 0.5000 0.6871; 0.5000 0.7500 0.6871; 0.3333 0.6667 0.9371; 0.5000 0.9167 0.9371; 0.6667 0.0000 0.1871; 0.8334 0.2500 0.1871; 0.6666 0.1667 0.4371; 0.8333 0.4167 0.4371; 0.6667 0.0000 0.6871; 0.8333 0.2500 0.6871; 0.6666 0.1667 0.9371; 0.8333 0.4167 0.9371; 0.6667 0.5000 0.1871; 0.8334 0.7500 0.1871; 0.6666 0.6667 0.4371; 0.8333 0.9166 0.4371; 0.6667 0.5000 0.6871; 0.8333 0.7500 0.6871; 0.6666 0.6667 0.9371; 0.8333 0.9166 0.9371"}}, "run_times": ["one phase's search with PET-MAD, and its r²SCAN+rVV10 relaxations in our DFT code (96 atoms): 48 s on 4 vCPUs (AMD EPYC).", "one phase's r²SCAN+rVV10 relaxations in our DFT code as a clamped film, with starts and steps from PET-MAD (96 atoms): 57 s on 4 vCPUs (AMD EPYC).", "one route's r²SCAN+rVV10 relaxations and elastic bands in our DFT code, with starts and steps from PET-MAD (96 atoms): 693 s on 4 vCPUs (AMD EPYC).", "r²SCAN+rVV10 single points in our DFT code, with a search for lower electronic states and Bader charges (96 atoms): 264 s on 8 vCPUs (AMD EPYC).", "the phases, bands and saddle relaxed again in r²SCAN, in our DFT code, with steps from PET-MAD (96 atoms): 858 s on 4 vCPUs (AMD EPYC).", "r²SCAN single points in our DFT code, with a search for lower electronic states (96 atoms): 65 s on 8 vCPUs (AMD EPYC).", "the phases, bands and saddle relaxed again in PBEsol, in our DFT code, with steps from PET-MAD (96 atoms): 251 s on 4 vCPUs (AMD EPYC).", "PBEsol single points in our DFT code, with a search for lower electronic states (96 atoms): 44 s on 8 vCPUs (AMD EPYC).", "the phases, bands and saddle relaxed again in LDA, in our DFT code, with steps from PET-MAD (96 atoms): 929 s on 4 vCPUs (AMD EPYC).", "LDA single points in our DFT code, with a search for lower electronic states (96 atoms): 64 s on 8 vCPUs (AMD EPYC).", "HSE06 single points in our DFT code, with a search for lower electronic states (96 atoms): 30 s on one H200.", "single point with r²SCAN, then the RPA, in our DFT code, 3 runs (4 atoms): 14 to 17 s each on one H200.", "single point with r²SCAN, then GW, in our DFT code (4 atoms): 10 s on one H200."]}